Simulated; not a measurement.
{"formula": "LiSbTe3O12", "space_group": "P2", "property": "Mössbauer parameters", "of": {"nucleus": "121Sb"}, "method": {"name": "r²SCAN", "program": "dft", "known_error": "In our tests its isomer shifts missed 16 measured ones by 0.5 mm/s on average, and its quadrupole couplings missed 83 measured ones of various elements, three of them Sb's, by 10% in the median."}, "notes": ["The parameters are for atoms at rest. Velocities are for the γ ray of 37.13 keV. The coupling is eQVzz, for the ground level's tabulated quadrupole moment Q of −543 mb (Stone, IAEA, INDC(NDS)-0833, 2021).", "The isomer shift is against InSb, from the density at the nucleus by a straight line that is fitted to the measured shifts of 16 sites. In our tests that line put InSb itself at +0.47 mm/s, and not at zero. How well it ranks similar crystals hasn't been tested.", "Spin–orbit coupling is left out, which can move the gradients at and beside Sb and Te. In our tests it moved some heavy elements' by next to nothing, and Bi's in Bi₂Se₃ by over half.", "The remaining notes are on the crystal's structure and ground state.", "The gap in r²SCAN is typically 20 to 30% too narrow, by our tests."], "structure": {"cell": {"a": 4.819, "b": 8.416, "c": 5.175, "beta": 90.2}, "sites": [["Li", "1a", 0, -0.0061, 0], ["Sb", "1d", 0.5, 0.1011, 0.5], ["Te", "1a", 0, 0.5968, 0], ["Te", "1b", 0, 0.7824, 0.5], ["Te", "1c", 0.5, 0.2858, 0], ["O", "2e", 0.2068, 0.771, 0.8216], ["O", "2e", 0.2104, 0.6176, 0.3164], ["O", "2e", 0.239, 0.9404, 0.3571], ["O", "2e", 0.2535, 0.4471, 0.8611], ["O", "2e", 0.2815, 0.1213, 0.8232], ["O", "2e", 0.2879, 0.2686, 0.3062]], "relaxed_in": "r²SCAN", "starting_structure": "a calculated one from the Materials Project"}, "values": {"sites": {"Sb": {"isomer_shift_mm_per_s": 8.13, "quadrupole_coupling_mm_per_s": 2.44, "Vzz_1e21_V_per_m2": -5.57, "asymmetry": 0.07, "Vzz_axis": "at 19° to its shortest bond (to O)"}}}, "ground_state": {"method": "r²SCAN", "program": "dft", "energy_above_hull_meV_per_atom": 17, "magnetic_order": "none"}, "notes_on_the_results": {"notes": ["By Löwdin's projections, Sb's valence shell holds 0.99 s and 1.73 p electrons, of which the p orbital along the axis of Vzz holds 0.58 electrons, and the two across it 0.57 each on average. These counts move charge from anions to cations, so they compare only between sites with like neighbours, and to about 0.03 electron. In our tests an imbalance of under 0.2 electron followed the gradient poorly. In a few test crystals an s electron was worth about −19 mm/s of shift, and a p electron +1."]}, "run_times": {"this_property": ["r²SCAN single point with electric field gradients (17 atoms, 180 k-points): 13 s on 16 vCPUs (Intel Xeon).", "r²SCAN single point (17 atoms, 180 k-points): 19 s on 16 vCPUs (Intel Xeon).", "Together these used 8.5 vCPU-minutes."]}}